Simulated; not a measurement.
{"formula": "La3In4", "space_group": "Immm", "property": "plasma frequency and Fermi velocity", "method": {"name": "r²SCAN", "program": "The DFT code and BoltzTraP2 26.3.1", "known_error": "In our tests on 28 metals, its plasma frequencies missed the measured ones by 13% in the median and were mostly too high, most of all in the magnets Fe and FeSn, at 1.7 and 2.6 times the measured."}, "notes": ["BoltzTraP2 interpolated the bands from 433 irreducible k-points. The sums over the Fermi surface are at 300 K, without spin–orbit coupling. The plasma frequency is Drude's, unscreened. All electrons are taken to have one mean free path λ, which isn't calculated. Correlations that make electrons heavier are left out.", "These are the figures of the magnetic order that is given, and can change much with that order."], "caution": "The crystal's structure or ground state is in some doubt; see the notes after the results.", "structure": {"cell": {"a": 4.655, "b": 4.643, "c": 20.653}, "sites": [["La", "2a", 0, 0, 0], ["La", "4j", 0.5, 0, 0.3126], ["In", "4i", 0, 0, 0.4331], ["In", "4j", 0.5, 0, 0.1462]], "relaxed_in": "r²SCAN", "starting_structure": "a calculated one from the Alexandria database"}, "values": {"plasma_frequency_eV": 2.21, "rms_fermi_velocity_1e5_m_per_s": 3.08, "resistivity_times_mean_free_path_1e-16_ohm_m2": 32.8, "lowest_plasma_frequency_eV": 1.25, "highest_plasma_frequency_eV": 2.75, "resistivity_times_mean_free_path_along_best_axis_1e-16_ohm_m2": 20.7, "resistivity_times_mean_free_path_along_worst_axis_1e-16_ohm_m2": 94.3, "spin_polarisation_of_current_percent": 14}, "ground_state": {"method": "r²SCAN", "program": "dft", "energy_above_hull_meV_per_atom": 37, "magnetic_order": "ferromagnetic", "kind_of_order_is_decided_in_this_method": false}, "notes_on_the_results": {"notes": ["The plasma frequency is 2.75 eV along b, 2.34 along a and 1.25 along c, with a root mean square of 2.21.", "The resistivity times λ is 20.7 × 10⁻¹⁶ Ω m² along b, 30.7 along a and 94.3 along c, with a harmonic mean of 32.8.", "The mean plasma frequency is 1.66 eV for the majority spin and 1.45 eV for the minority spin, which add in squares. In these sums the two spins have 0.37 and 0.26 states per eV and atom, with root-mean-square velocities of 3.03 and 3.16 × 10⁵ m/s. With one relaxation time, the current's spin polarisation is 14%, in favour of the majority spin.", "The remaining notes are on the crystal's structure and ground state.", "The crystal's relaxation moved far from the starting structure.", "The magnetic order is undecided, since the lowest states are too close to rank with confidence. DFT often gives a metal weak moments that the real one lacks, so this one's may not be real."]}, "run_times": {"this_property": ["r²SCAN single point with band energies, 5 runs (7 atoms, 432 k-points, spin-polarised): from 20 s (bands at 73 k-points) to 48 s (bands at 320 k-points) on 16 vCPUs (AMD EPYC), summing to 2.9 min.", "BoltzTraP2, band interpolation and Boltzmann transport, 3 runs (7 atoms): from 3 s (14 bands, 73 irreducible k-points) to 4 s (15 bands, 433 irreducible k-points) on 4 vCPUs (AMD EPYC), summing to 11 s.", "Together these used 48 vCPU-minutes."]}}